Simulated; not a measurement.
{"step": "CH3CH(CH3)NCHCHNC(CH3)CH3* → CH3CH(CH3)NCHCHNC(CH2)CH3* + H*", "face": "CoAl(110)", "about": "Part of a network of reactions for the thermal atomic layer deposition of CoAl on itself. The slab was cut from the crystal at rev-vdW-DF2's lattice (a = 2.839 Å), and is 6.2 Å thick, with its lowest 50% of atoms held and Al and Co outermost. It's the face that NiAl and RhAl have lowest in rev-vdW-DF2, and its surface energy is 5% above that of CoAl's own lowest, (210), at the middle of the film's range of chemical potentials. In rev-vdW-DF2's tests of this slab with Cl, CO and an adatom, a finer k-mesh than the energies' moved an energy of adsorption by up to 0.02 eV (0.8%), a wider cell (where the site was the same) by 0.006 eV (0.3%), and more held layers by 0.04 eV (1.9%), where the percentages are of those energies' mean size. The clean slab has no moment in rev-vdW-DF2, but r²SCAN+rVV10 has a magnetic state that is 41 meV an atom lower, which isn't used.", "method": "Plane-wave PAW DFT in our DFT code. rev-vdW-DF2 made the structures and vibrations, from starts that learned potentials proposed, and r²SCAN+rVV10, optB88-vdW and RPBE are single points on those structures. optB88-vdW is close kin to rev-vdW-DF2, so their agreement shows little, and RPBE has no dispersion, so it binds large fragments too weakly. A star marks what is adsorbed. Each fragment is alone in its cell on a clean face, where a film that grows is crowded and rough. Energies are electronic, with no zero-point energy unless they say so. The slab is Al56Co56, with its lowest 56 atoms held, in a cell of 1.60 nm² by 25 Å, with a dipole correction. Its k-mesh is 2×2 shifted for structures and 2×2 shifted for energies, which are extrapolated from a Gaussian smearing of 0.2 eV. Each energy had a search for lower electronic states. rev-vdW-DF2's also tested for a magnet, and the other methods have spin only where it found one. Wavenumbers are with the slab held still, so by the reduced mass the stretch of a bond to one of its atoms is too low, by up to about half where that atom is much the lighter. Reactants and products are each at their lowest found, and apart, from runs that aren't among those timed here. Atoms count as bonded within 1.22 times the sum of their covalent radii plus 0.1 Å, and hollows of different stacking aren't told apart.", "search": "The learned potential PET-MAD began 18 scans and 40 guesses with the bonds half made, and refined the lowest, which it also tried at 24 other places. Another learned potential climbed from 32 copies of the lowest tops. DFT tried 4 of the lowest paths, and a lower one may exist. Moves between sites and conformers are taken to be faster than the step. One calculator jumped between all these structures, which is the likely cause of any warning on its trajectory's energy.", "known_errors": ["Against 15 barriers of small molecules on Ru, Rh, Ir and NiAl, derived from measurements (three are those of functionals that match molecular beams, one of them RPBE), the mean absolute error was 0.41 eV (46% of the mean size) in rev-vdW-DF2, 0.50 (55%) in r²SCAN+rVV10, 0.35 (39%) in optB88-vdW and 0.16 (18%) in RPBE. On average rev-vdW-DF2 put the 7 from the gas 0.56 eV (77%) too low, the 5 splittings on the surface 0.29 eV (31%) too low and the 3 recombinations 0.28 eV (22%) too high. In rev-vdW-DF2, 29 differences between them of over 0.2 eV (0.87 on average) were 58% off, and 86% had the right sign. So rev-vdW-DF2 missed our pass mark (0.2 eV and 25%, with differences under 50% off and 85% right in sign). RPBE met it. Trends between faces are barely tested. No measured case had a halogen, a precursor or a large ligand, or was on Mo or a silicide.", "A random 162 steps were searched again on PET-MAD alone, about three times as hard and from another seed. In rev-vdW-DF2 its top was over 0.1 eV lower (about 14% of a typical barrier) in 24, and that much higher in 11. Only 10 of the lower ones were converged saddles that lead to the products, and those were at most 0.5 eV lower.", "As a test of the program alone, VASP made r²SCAN+rVV10 single points on the same structures for 1099 steps of smaller fragments without spin. Its barriers differed from our DFT code's by a mean 0.004 eV (0.6% of their mean size), and by at most 0.03."], "outcome": "The top is a saddle that was converged on DFT's forces, with a negative curvature along its mode. DFT relaxations from its two sides gave the structures before and after it. Those could stop at 0.05 eV/Å, so either may be a shelf and no true minimum.", "top_above_the_reactants_eV": {"rev-vdW-DF2": 0.77, "r²SCAN+rVV10": 0.71, "optB88-vdW": 0.78, "RPBE": 0.8, "range": "0.09 eV, 12% of their mean size (0.07 eV without RPBE)"}, "reaction_energy_eV": {"rev-vdW-DF2": -0.7, "r²SCAN+rVV10": -0.87, "optB88-vdW": -0.6, "RPBE": -0.46, "range": "0.41 eV, 62% of their mean size (0.27 eV without RPBE)", "signs": "agree"}, "rates": {"about": "By transition-state theory, at kT/h over the highest in free energy of the top and the two sides, with no tunnelling, diffusion or count of equivalent paths. Where two fragments meet, a constant is per site, and is to be multiplied by both coverages. The adsorbate's atoms vibrate harmonically on a rigid slab, with imaginary modes and those under 50 cm⁻¹ raised to that, which understates the entropy of what is loosely bound.", "°C": [200, 300, 400], "forward": {"rev-vdW-DF2_zero_point_change_to_the_top_eV": -0.19, "rev-vdW-DF2_prefactor_over_the_top_at_300_°C_per_s": "2.3e+13", "log10_rate_constant_per_s": {"rev-vdW-DF2": [7.0, 8.2, 9.0], "r²SCAN+rVV10": [7.7, 8.8, 9.5], "optB88-vdW": [7.0, 8.2, 9.0], "RPBE": [6.7, 7.9, 8.8], "range": [1.0, 0.9, 0.7], "range_without_RPBE": [0.7, 0.6, 0.5]}}, "backward": {"rev-vdW-DF2_zero_point_change_to_the_top_eV": -0.01, "rev-vdW-DF2_prefactor_over_the_top_at_300_°C_per_s": "3.9e+13", "log10_rate_constant_per_s": {"rev-vdW-DF2": [-2.1, 0.7, 2.7], "r²SCAN+rVV10": [-3.2, -0.2, 1.9], "optB88-vdW": [-1.0, 1.6, 3.4], "RPBE": [0.1, 2.5, 4.2], "range": [3.3, 2.7, 2.3], "range_without_RPBE": [2.2, 1.8, 1.5]}}}, "in_rev-vdW-DF2": {"apart": {"CH3CH(CH3)NCHCHNC(CH3)CH3*": "C to 1 Co (×3); N to 1 Al and 1 Co (×2)", "CH3CH(CH3)NCHCHNC(CH2)CH3*": "C to 1 Al and 2 Co; H to 1 Co; C to 1 Co (×2); N to 1 Al; C to 1 Al and 1 Co; N to 1 Al and 1 Co", "H*": "H to 2 Co"}, "along_the_path": {"before": {"eV_against_the_top_on_the_structures_mesh": -0.56, "parting_C1–H3_Å": 1.1, "bonded": "N to 1 Al; C to 1 Co; C to 1 Al and 1 Co; N to 1 Al and 1 Co"}, "top": {"eV_against_the_top_on_the_structures_mesh": 0.0, "parting_C1–H3_Å": 1.53, "bonded": "C to 1 Co (×2); H to 1 Co; N to 1 Al; C to 1 Al and 1 Co; N to 1 Al and 1 Co"}, "after": {"eV_against_the_top_on_the_structures_mesh": -0.41, "parting_C1–H3_Å": 2.26, "bonded": "C to 1 Co (×2); H to 1 Al and 2 Co; N to 1 Al; C to 1 Al and 1 Co; N to 1 Al and 1 Co"}}, "at_the_top": {"bonds_to_the_slab_Å": {"C1–Co(s)": [2.26], "H3–Co(s)": [1.62], "N10–Al(s)": [1.92], "C11–Co(s)": [2.12], "C13–Co(s)": [2.02], "C13–Al(s)": [2.5], "N15–Al(s)": [1.97], "N15–Co(s)": [2.02]}, "own_bonds_Å": {"C1–C5": 1.45, "C5–C6": 1.5, "C5–N10": 1.31, "N10–C11": 1.42, "C11–C13": 1.44, "C13–N15": 1.44, "N15–C16": 1.49, "C16–C18": 1.53, "C16–C22": 1.52}, "bader_charge_e": -1.55, "bader_charges_e": {"C1": -0.18, "C5": 0.58, "C6": 0.01, "N10": -1.4, "C11": 0.18, "C13": 0.17, "N15": -1.26, "C16": 0.33, "C18": 0.01, "C22": 0.02}, "work_function_eV": {"clean": 5.01, "with_it": 4.04}, "d_band_centre_of_the_bonded_atoms_when_clean_eV": -0.72, "largest_move_of_a_slab_atom_Å": 0.19, "wavenumbers_cm-1": "868i 57 72 84 94 107 136 174 188 212 227 242 255 260 269 313 364 381 399 461 484 485 523 582 604 703 761 794 812 831 873 888 892 920 945 952 990 1007 1043 1092 1101 1129 1150 1189 1260 1270 1319 1331 1338 1345 1351 1359 1368 1424 1424 1429 1432 1442 1448 1453 1507 2816 2828 2917 2928 2931 2955 2987 2998 3000 3001 3002 3007 3046 3064", "structure_Å": "C1 0.00 0.00 2.19; H2 0.57 -0.71 2.79; H3 -0.40 -0.80 0.94; H4 0.61 0.91 1.97; C5 -1.35 0.28 2.63; C6 -1.90 -0.29 3.90; H7 -2.52 0.45 4.43; H8 -1.10 -0.63 4.57; H9 -2.55 -1.15 3.67; N10 -2.10 0.96 1.79; C11 -3.48 1.28 1.89; H12 -4.10 0.62 2.51; C13 -3.92 2.64 1.76; H14 -4.83 2.88 2.34; N15 -3.05 3.75 1.50; C16 -2.61 4.54 2.69; H17 -2.18 5.47 2.26; C18 -3.78 4.96 3.58; H19 -4.58 5.43 2.99; H20 -3.43 5.70 4.32; H21 -4.20 4.11 4.13; C22 -1.52 3.83 3.47; H23 -1.15 4.48 4.28; H24 -0.67 3.58 2.81; H25 -1.90 2.90 3.93; Co(s) 0.50 0.14 -0.02; Al(s) -1.78 1.03 -0.10; Co(s) -4.16 1.79 -0.05; Al(s) -4.18 4.40 0.02; Co(s) -1.85 3.48 -0.11"}}, "notes": ["Whatever has over nine atoms other than H is in a wider cell than the rest. Each energy is taken against its own cell's clean slab."], "doubts": ["Some of these results are doubtful; see the notes after them."], "notes_on_the_results": {"doubts": ["The top had the program's warning on its electronic state: unconfirmed nonmagnetic state."]}, "run_times": ["a search for a fragment's poses with the learned potential PET-MAD (137 atoms): 1,383 s on 16 vCPUs (AMD EPYC).", "a search for a step's saddles with the learned potential PET-MAD (137 atoms): 2,650 s on 16 vCPUs (Intel Xeon).", "rev-vdW-DF2 search for a saddle and its ends in our DFT code, with the learned potential PET-MAD choosing the steps, 2 runs (137 atoms): 750 to 3,887 s each on 16 vCPUs (AMD EPYC, Intel Xeon).", "rev-vdW-DF2 relaxation of a slab in our DFT code (112 atoms): 90 s on 16 vCPUs (AMD EPYC).", "rev-vdW-DF2 single point on a slab in our DFT code, with a search for lower electronic states, 3 runs (112 to 137 atoms): 39 to 2,388 s each on 16 vCPUs (AMD EPYC).", "r²SCAN+rVV10 single point on a slab in our DFT code, with a search for lower electronic states, 2 runs (112 to 137 atoms): 229 to 245 s each on 16 vCPUs (AMD EPYC, Intel Xeon).", "optB88-vdW single point on a slab in our DFT code, with a search for lower electronic states, 2 runs (112 to 137 atoms): 54 to 59 s each on 16 vCPUs (AMD EPYC).", "RPBE single point on a slab in our DFT code, with a search for lower electronic states, 2 runs (112 to 137 atoms): 32 to 37 s each on 16 vCPUs (AMD EPYC).", "searches for saddles and their ends with a learned potential, and not DFT (137 atoms): 9 s on one shared H100.", "rev-vdW-DF2 force constants of an adsorbate by finite differences in our DFT code, 5 runs (137 atoms): 728 to 2,874 s each on 16 vCPUs (AMD EPYC, Intel Xeon)."]}